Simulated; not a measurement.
{"reaction": "SnCl2(NMe2)2 → SnCl2(NMe2) + NMe2", "what": "Loss of NMe2 from dichlorobis(dimethylamido)tin as a radical, in the gas", "ligands": {"NMe2": "dimethylamido"}, "about": "Each species is calculated as one uncharged molecule in vacuum, in its lowest form found, whatever its form in a real solid, liquid or vapour. Molecules are chosen to fill series, and some have never been made.", "series": ["Loss of NMe2 from MCl2(NMe2)2 as a radical, in the gas", "Loss of X from SnCl2X2 as a radical, in the gas", "Loss of NMe2 from Sn(NMe2)2Z2 as a radical, in the gas", "Loss of NMe2 from Sn(NMe2)ₙCl₄₋ₙ as a radical, in the gas"], "method": {"program": "The DFT code, in Gaussian basis sets, with all electrons and scalar relativity (X2C).", "structures": "Shapes, conformers and spins were searched with the learned potential OrbMol-v2. The lowest few of each spin were then relaxed in PBE0-D3(BJ), which also gave the harmonic vibrations. That used x2c-TZVPPall on C and H, and the energies' basis on other atoms.", "energies": "Single points on those structures, each with a search for lower electronic states, in x2c-TZVPPall (quadruple zeta from K on) with added diffuse functions, and with no counterpoise correction. Open shells are unrestricted, and so is a singlet where that lowers it. Each species has the spin that is lowest in ωB97M-V, which is the main method. ωB97M(2) is a double hybrid.", "CCSD(T)": "On restricted Hartree–Fock orbitals, in x2c-TZVPPall, plus MP2's change on going to x2c-QZVPPall with added diffuse functions. Hf to Hg instead have cc-pwCVTZ-PP and cc-pwCVQZ-PP, with core potentials. The valence is correlated, with any shells just under it, and the rest is frozen. It isn't extrapolated to a complete basis.", "thermal_terms": "An ideal gas at 1 bar, of rigid rotors with PBE0-D3(BJ)'s unscaled harmonic vibrations. The entropy of modes under about 100 cm⁻¹ is damped by Grimme's formula. Only one conformer counts, so entropies and free energies of floppy molecules are rough. All the methods share these terms, and the spin–orbit shift.", "charges_and_bond_orders": "Intrinsic charges and spin populations come from the DFT code's own form of intrinsic atomic orbitals, and bond orders are Wiberg–Mayer indices in similar orbitals.", "spin_orbit_coupling": "Its shift is that of self-consistent two-component PBE0, in a triple-zeta basis with spin–orbit core potentials on heavy atoms. A light degenerate radical has its first-order lowering instead, and a free F, Cl or Br atom has its hydride's shift plus that lowering (an atom's from the DFT code's built-in PBE atom)."}, "check_against_measurements": "This reaction counts as unchecked, as the check had too few cases like it. On 36 measured main-group bond enthalpies (nearly all to H, halogens or alkyls, and none of them to Ga or In), ωB97M-V is off by a mean of 10 kJ/mol (3.1%), and passes the marks that were set beforehand.", "check_of_the_search": "Of 139 random reactions that were searched again, with 2.5 times the effort and other random starts, 0 of 263 species and 2 of 32 saddles came out over 4 kJ/mol lower. The largest fall in a barrier was 41 kJ/mol (13%). The reaction enthalpies moved by a mean of 0.1 kJ/mol (0.04%). That leaves out 1 whose repeat hadn't ended.", "products_less_reactants": {"enthalpy_at_298_K_kJ_per_mol": {"ωB97M-V": 216.8, "PBE0-D3(BJ)": 196.7, "r²SCAN-D4": 174.0, "ωB97M(2)": 231.5, "CCSD(T)": 227.2}, "agreement": "The 5 values agree on its sign. They span 58 kJ/mol, or 27% of ωB97M-V's.", "its_parts_kJ_per_mol": {"ωB97M-V electronic energy": 231.9, "spin–orbit shift": 0.1, "PBE0-D3(BJ) zero-point energy": -19.0, "heating to 298 K": 3.8}, "PBE0-D3(BJ)_entropy_at_298_K_J_per_mol_K": 214, "ωB97M-V_Gibbs_energy_at_1_bar_kJ_per_mol": {"298 K": 153, "500 K": 109, "700 K": 67}, "D3(BJ)_dispersion's_part_of_PBE0's_value_kJ_per_mol": 15.7}, "the_broken_bond_in_PBE0-D3(BJ)": {"ligand": "NMe2", "distances_Å": {"Sn–N": 1.998}, "bond_order": 0.83, "relaxed_force_constant_N_per_m": 279, "ligand's_intrinsic_charge_e": -0.3, "ligand's_Bader_charge_e": -0.47, "electronic_energy_to_part_the_unrelaxed_fragments_kJ_per_mol": 258, "their_relaxation_afterwards_kJ_per_mol": {"the rest": -46, "the ligand": -3}}, "ceilings_on_the_rate": {"method": "A rough ceiling, as no path was searched: the equilibrium constant, times the rate at which the two products would rejoin if every collision of hard spheres 5 Å across did so, and at most kT/h. A barrier to rejoining, a change of spin or the need to line up makes the real rate lower, perhaps by powers of ten. It's the forward rate alone, in the high-pressure limit, so a small molecule at a reactor's pressure can be far slower, and a surface far faster. The rates aren't checked against measurements, and an error of 10 kJ/mol changes one 8-fold at 300 °C. The methods share their entropies, whose error can be tenfold too, and isn't in the spread.", "200 °C": {"log10_of_the_rate_per_s": {"ωB97M-V": -2.9, "PBE0-D3(BJ)": -0.7, "r²SCAN-D4": 1.8, "ωB97M(2)": -4.5, "CCSD(T)": -4.1}, "spread_across_methods_in_powers_of_ten": 6.3, "in_ωB97M-V": {"set_by": "the products' parting", "ΔH_kJ_per_mol": 216, "log10_of_the_prefactor_of_exp(−ΔH/RT)_per_s": 20.9}}, "300 °C": {"log10_of_the_rate_per_s": {"ωB97M-V": 1.2, "PBE0-D3(BJ)": 3.0, "r²SCAN-D4": 5.1, "ωB97M(2)": -0.1, "CCSD(T)": 0.3}, "spread_across_methods_in_powers_of_ten": 5.2, "in_ωB97M-V": {"set_by": "the products' parting", "ΔH_kJ_per_mol": 215, "log10_of_the_prefactor_of_exp(−ΔH/RT)_per_s": 20.8}}, "400 °C": {"log10_of_the_rate_per_s": {"ωB97M-V": 4.1, "PBE0-D3(BJ)": 5.7, "r²SCAN-D4": 7.4, "ωB97M(2)": 3.0, "CCSD(T)": 3.3}, "spread_across_methods_in_powers_of_ten": 4.5, "in_ωB97M-V": {"set_by": "the products' parting", "ΔH_kJ_per_mol": 214, "log10_of_the_prefactor_of_exp(−ΔH/RT)_per_s": 20.7}}}, "species": [{"species": "SnCl2(NMe2)2", "name": "dichlorobis(dimethylamido)tin", "formula": "C4H12Cl2N2Sn", "spin": "singlet", "starts_relaxed": {"by the learned potential": 32, "by DFT, until clearly higher": 2}, "in_PBE0-D3(BJ)": {"bonds_to_the_centre": [{"ligand": "Cl", "count": 2, "distances_Å": {"Sn–Cl": 2.331}, "bond_order": 0.78, "relaxed_force_constant_N_per_m": 210, "ligand's_intrinsic_charge_e": -0.39}, {"ligand": "NMe2", "count": 2, "distances_Å": {"Sn–N": 1.998}, "bond_order": 0.83, "relaxed_force_constant_N_per_m": 279, "ligand's_intrinsic_charge_e": -0.3}], "angles_degrees": {"Cl–Sn–Cl": [107], "Cl–Sn–N": [106, 115], "N–Sn–N": [108]}, "centre's_charge_e": {"intrinsic": 1.39, "Bader": 2.1}, "dipole_moment_D": 2.73, "highest_filled_level_eV": -6.69, "orbital_gap_eV": 5.11, "zero_point_energy_kJ_per_mol": 436.4, "entropy_at_298_K_J_per_mol_K": 498, "strongest_harmonic_infrared_bands_[cm⁻¹,km/mol]": [[368, 74], [983, 192], [1224, 112], [2982, 329], [3041, 133]], "atoms_Å": "Sn 0.000 0.000 0.000; Cl -2.163 -0.426 -0.757; Cl 0.134 -0.872 2.157; C 0.913 -2.145 -1.861; N 1.240 -0.843 -1.322; C 2.656 -0.672 -1.070; H -0.160 -2.232 -2.034; H 1.227 -2.971 -1.207; H 1.417 -2.276 -2.825; H 3.064 -1.420 -0.374; H 2.858 0.320 -0.661; H 3.207 -0.761 -2.013; C -0.030 2.703 1.258; N 0.477 1.935 0.142; C 0.501 2.684 -1.098; H -0.030 2.103 2.169; H -1.048 3.083 1.093; H 0.622 3.567 1.429; H 1.172 3.544 -0.990; H 0.883 2.067 -1.914; H -0.487 3.067 -1.390"}}, {"species": "SnCl2(NMe2)", "name": "dichloro(dimethylamido)tin", "formula": "C2H6Cl2NSn", "spin": "doublet", "⟨S²⟩_in_ωB97M-V": 0.756, "starts_relaxed": {"by the learned potential": 24, "by DFT, until clearly higher": 1}, "in_PBE0-D3(BJ)": {"bonds_to_the_centre": [{"ligand": "Cl", "count": 2, "distances_Å": {"Sn–Cl": 2.409}, "bond_order": 0.79, "relaxed_force_constant_N_per_m": 149, "ligand's_intrinsic_charge_e": -0.45}, {"ligand": "NMe2", "count": 1, "distances_Å": {"Sn–N": 2.277}, "bond_order": 0.55, "relaxed_force_constant_N_per_m": 41, "ligand's_intrinsic_charge_e": 0.2}], "angles_degrees": {"Cl–Sn–Cl": [100], "Cl–Sn–N": [89]}, "centre's_charge_e": {"intrinsic": 0.7, "Bader": 1.23}, "centre's_intrinsic_spin_population": 0.03, "dipole_moment_D": 6.43, "highest_filled_level_eV": -6.91, "orbital_gap_eV": 2.83, "zero_point_energy_kJ_per_mol": 214.6, "entropy_at_298_K_J_per_mol_K": 433, "strongest_harmonic_infrared_bands_[cm⁻¹,km/mol]": [[313, 81], [329, 44], [1012, 50], [1234, 26], [3004, 33]], "atoms_Å": "Sn 0.000 0.000 0.000; Cl -0.752 -1.706 1.525; Cl 0.503 1.755 1.571; C 2.430 -2.170 0.187; N 2.126 -0.776 0.251; C 3.255 0.098 0.228; H 1.517 -2.763 0.202; H 3.021 -2.401 -0.708; H 3.041 -2.448 1.055; H 3.867 -0.078 -0.665; H 2.936 1.137 0.271; H 3.891 -0.109 1.098"}}, {"species": "NMe2", "name": "dimethylaminyl radical", "formula": "C2H6N", "smiles": "C[N]C", "spin": "doublet", "⟨S²⟩_in_ωB97M-V": 0.754}], "run_times": ["search over shapes, conformers and spins, with the learned potential OrbMol-v2, 3 runs (9 to 21 atoms): 11 to 152 s each on 4 vCPUs (AMD EPYC).", "PBE0-D3(BJ) relaxations and vibrations, in the DFT code, 2 runs (12 to 21 atoms): 225 to 360 s each on 8 vCPUs (AMD EPYC).", "single points in four functionals, with PBE0's charges and bond orders, in the DFT code, 2 runs (12 to 21 atoms): 88 to 213 s each on 8 vCPUs (AMD EPYC).", "PBE0-D3(BJ) relaxations and vibrations, in the DFT code (9 atoms): 16 s on 4 vCPUs (AMD EPYC).", "single points in four functionals, with PBE0's charges and bond orders, in the DFT code (9 atoms): 31 s on 4 vCPUs (AMD EPYC).", "PBE0 single points without and with spin–orbit coupling, in the DFT code (21 atoms): 25 s on 8 vCPUs (AMD EPYC).", "CCSD(T) in a triple-zeta basis, and MP2 in a quadruple-zeta one, in the DFT code (21 atoms): 595 s on 32 vCPUs (AMD EPYC).", "PBE0 single points without and with spin–orbit coupling, in the DFT code, 2 runs (9 to 12 atoms): 23 to 115 s each on 4 vCPUs (AMD EPYC).", "CCSD(T) in a triple-zeta basis, and MP2 in a quadruple-zeta one, in the DFT code (12 atoms): 704 s on 16 vCPUs (AMD EPYC).", "CCSD(T) in a triple-zeta basis, and MP2 in a quadruple-zeta one, in the DFT code (9 atoms): 28 s on 8 vCPUs (AMD EPYC).", "PBE0-D3(BJ) single points of the two unrelaxed fragments, in the DFT code (12 atoms): 15 s on 8 vCPUs (AMD EPYC)."]}